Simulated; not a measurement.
{"formula": "C2H12N6O6S2Zn", "space_group": "Fdd2", "property": "spin–orbit splittings at the band edges", "method": {"name": "r²SCAN with spin–orbit coupling", "program": "dft", "known_error": "In our tests on 11 semiconductors with no atom heavier than tellurium, r²SCAN's split-off energies were typically 5% under the measured ones (in Carrier and Wei, arXiv:cond-mat/0403409), while its gaps are usually too narrow, and its spin splittings have had only one test against measurement (Sakano et al., arXiv:1205.3005)."}, "notes": ["The bands, and so the gap, were made self-consistent with spin–orbit coupling, with no atom moved.", "Coordinates of k are in the reciprocal axes of the conventional cell.", "The remaining notes are on the crystal's structure and ground state.", "The gap in r²SCAN+rVV10 is typically 20 to 30% too narrow, by our tests."], "structure": {"cell": {"a": 11.853, "b": 14.313, "c": 14.194}, "sites": [["Zn", "8a", 0, 0, 0.0019], ["C", "16b", 0.118, 0.1147, 0.5629], ["O", "16b", 0.0379, 0.0932, 0.0964], ["O", "16b", 0.0998, 0.2247, 0.0009], ["O", "16b", 0.1195, 0.2272, 0.1717], ["N", "16b", 0.0405, 0.1144, 0.6307], ["N", "16b", 0.0554, 0.2966, 0.8103], ["N", "16b", 0.1195, 0.1822, 0.4987], ["H", "16b", 0.0156, 0.3325, 0.1366], ["H", "16b", -0.0013, 0.2928, 0.7569], ["H", "16b", 0.0511, 0.0695, 0.6851], ["H", "16b", 0.0608, 0.2444, 0.858], ["H", "16b", 0.0531, 0.227, 0.4962], ["H", "16b", 0.076, 0.4277, 0.6938], ["S", "16b", 0.115, 0.4142, 0.332]], "relaxed_in": "r²SCAN+rVV10", "starting_structure": "a measured one from the Crystallography Open Database"}, "values": {"r²SCAN_gap_without_the_coupling_eV": 5.25, "r²SCAN_gap_with_the_coupling_eV": 5.25, "valence_top_at": "near k = (0, 0.33, 0)", "conduction_bottom_at": "Γ", "valence_spin_splitting_meV": 1, "conduction_spin_splitting_meV": 0, "conduction_spin_splitting_coefficient_α_eV_Å": "under 0.05"}, "ground_state": {"method": "r²SCAN+rVV10", "program": "dft", "energy_above_hull_meV_per_atom": 83, "magnetic_order": "none"}, "notes_on_the_results": {"notes": ["Without the coupling, the conduction edge at Γ has three levels within 276 meV. With it, the second pair of levels there lies 60 meV higher than the first, and the third 276 meV higher. The closest fit to one threefold level has a split-off energy of under 1 meV. That doesn't count as a value, since unrelated levels can fit so small an energy by chance.", "Without the coupling, the valence edge isn't a threefold level that lies clear of the other bands, so it gets no split-off energy.", "Spins at the valence edge: the band's two branches lie 1.0 meV apart. The edge lies 0.146 Å⁻¹ from Γ, where time reversal makes them meet, and 9.0 meV higher than the band there. That is more than the splitting, so the edge has been moved by something else, and no linear coefficient describes it.", "Spins at the conduction edge: the band's two branches lie within 1 meV of each other. Near Γ they have no splitting that is linear in k, or one with a coefficient under 0.05 eV Å."]}, "run_times": {"this_property": ["r²SCAN single point (58 atoms, 16 k-points): 27 s on 4 vCPUs (AMD EPYC).", "r²SCAN single point (58 atoms, 4×4×4 k-mesh): 23 s on 16 vCPUs (AMD EPYC).", "r²SCAN single point with band energies, 2 runs (58 atoms, 16 k-points): 20 s (bands at 12 k-points) and 42 s (bands at 49 k-points) on 16 vCPUs (AMD EPYC).", "r²SCAN+SOC single point with band energies (58 atoms, 16 k-points, with a search for the band edges over many further k-points): 3.2 min on 16 vCPUs (AMD EPYC).", "Together these used 76 vCPU-minutes."]}}